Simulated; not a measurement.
{"formula": "Fr2LiMoBr6", "space_group": "Fm-3m", "property": "effective masses", "method": {"name": "r²SCAN+U+rVV10 without spin–orbit coupling or phonons, as the bare bands' conductivity masses, averaged over each edge's carriers at 300 K", "program": "The DFT code and BoltzTraP2 26.3.1", "known_error": "We have no test on magnets, whose masses depend strongly on the functional and the U."}, "notes": ["The distance to the next band is the least at one k-point, among the states within 0.1 eV of the edge.", "The masses are averaged over magnetic domains.", "Spin–orbit coupling on its heavy atoms can change the masses markedly.", "The moments are held in their order, which a real crystal may have lost at 300 K. Another order, even of nearly the same energy, can halve or double a heavy mass.", "These masses can depend strongly on the U, and with the same U two codes differed by a quarter in one of our tests. Real carriers in such a crystal may hop as small polarons, which are left out.", "The remaining notes are on the crystal's structure and ground state.", "Nearly all the compounds of Fr from which the hull is built are copies of like elements' compounds, so a missing competing phase is likelier than usual.", "r²SCAN+U+rVV10 can choose the wrong magnetic order, or give one to a crystal that really has none."], "caution": "The crystal's structure or ground state is in some doubt; see the notes after the results.", "structure": {"cell": {"a": 10.792}, "sites": [["Fr", "8c", 0.25, 0.25, 0.25], ["Li", "4a", 0, 0, 0], ["Mo", "4b", 0.5, 0.5, 0.5], ["Br", "24e", 0.2561, 0, 0]], "relaxed_in": "r²SCAN+U+rVV10 (U = 2.7 eV on Mo)", "starting_structure": "a guess, made by putting other elements into another crystal's structure, with its cell estimated from like compounds, by learned potentials and a fit to DFT's volumes"}, "values": {"electron_mass_mₑ": 1.0, "electron_density_of_states_mass_mₑ": 0.99, "effective_density_of_conduction_states_at_300_K_per_cm3": 2.5e+19, "distance_to_the_next_conduction_band_of_its_spin_eV": 0.3, "hole_mass_mₑ": 2.6, "hole_density_of_states_mass_mₑ": 3.3, "effective_density_of_valence_states_at_300_K_per_cm3": 1.5e+20, "distance_to_the_next_valence_band_of_its_spin_eV": 0.12}, "ground_state": {"method": "r²SCAN+U+rVV10", "program": "dft", "energy_above_hull_meV_per_atom": 4, "magnetic_order": "antiferromagnetic"}, "notes_on_the_results": {"notes": ["The magnetic cell is twice as large as the crystal's primitive cell. That folds the bands, so the next band can be the same one, brought from another wavevector.", "The remaining notes are on the crystal's structure and ground state.", "The gap in r²SCAN+U+rVV10 may be too narrow, but a U on Mo or W can also open a gap in a crystal that is really a metal."]}, "run_times": {"this_property": ["r²SCAN+U+rVV10 single point with band energies, 6 runs (20 atoms, 64 k-points, spin-polarised): from 43 s (bands at 18 k-points) to 5.2 min (bands at 320 k-points) on 16 vCPUs (Intel Xeon), summing to 16 min.", "BoltzTraP2, band interpolation and Boltzmann transport (20 atoms, 22 bands, 257 irreducible k-points): 6 s on 4 vCPUs (Intel Xeon).", "Together these used 4.2 vCPU-hours."]}}